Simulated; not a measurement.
{"material": "Hf0.5Zr0.5O2 with Ce on 12.5% of the cation sites, as a (001) film at -2% biaxial strain", "series": ["Hf0.5Zr0.5O2 with n Ce on cation sites, in a cell of 32 formula units, as a (001) film at -2% strain: the number n changes", "Hf0.5Zr0.5O2 with 4 X on cation sites, in a cell of 32 formula units, as a (001) film at -2% strain: the element X changes", "Hf0.5Zr0.5O2 with 4 Ce on cation sites, in a cell of 32 formula units, as a (001) film: the strain changes", "Fluorite oxides with 4 Ce on cation sites, in a cell of 32 formula units, as a (001) film at -2% strain: the host changes"], "method": "Plane-wave PAW DFT in our DFT code, with static nuclei, in a neutral periodic cell of 32 formula units, Hf14Zr14Ce4O64. Structures were searched with the learned potential PET-MAD, which also proposed the steps, and relaxed on r²SCAN+rVV10's forces at the k-point (¼, ¼, ¼). Values in r²SCAN, PBEsol and LDA are each relaxed again in that functional, on its own lattice, and HSE06's are single points on the r²SCAN+rVV10 structures. Energies, gaps and charges are taken on four k-points that include Γ, after a search for lower electronic states, which also tries spin in the main method, and in the others if the gap is narrow. A gap is between the last filled and the first empty level there, a defect's included. The smooth cutoff is centred at 570 eV, or 510 eV in HSE06. The film is a bulk cell with no surfaces, whose plane is held at this strain from the same composition's stress-free polar phase (positive is tensile). It can stretch and shear out of that plane. The polar phase's long axis is a, its polar and spacer layers alternate along b, and its polar axis is c. Space groups are those of the pure oxides. Each phase was tested for a plateau by relaxing its atoms further, towards 0.001 eV/Å, and then its cell if they moved, and any fall of over 0.5 meV per formula unit was kept. The cations are in one fixed quasi-random arrangement. Coordinations are Hoppe's effective ones, with their weighted bond lengths. The search for the tetragonal phase leans against forms in which Hf and Zr lose their eighth bond, and of two searches for a sevenfold phase, one that keeps it whole is preferred to one that half collapses. Each rival phase is clamped to the same plane, in the lowest of the orientations that fit it best. The polar phase has the film's named orientation, and is listed again in its own lowest one, which is the fair match for its rivals. Lattices are in the first one's axes. The orientations that are tried follow the pure phase's shape and symmetry, so with dopants or vacancies an untried one can lie lower. The other methods keep the main one's orientations, which needn't be their lowest, as the functionals differ in how far they favour a denser one. A phase that wasn't found may last in an orientation that fits less well. Two cells' levels are lined up by the mean electrostatic potential at their O atoms. There is no vibrational, surface or interface energy.", "known_errors": ["The checks against measurements give mean differences, for r²SCAN+rVV10 unless another method is named. Our marks were set beforehand. A value's is in brackets, and changes between compositions or stresses have to be within 50% of their size, with 80% going the right way.", "The polar phase's lattice constants, against measured ones of HfO2 with Ce, Y or Zr and of ZrO2: 0.6% off on 16 values (mark 1%). This met our marks.", "The HSE06 gap, against a film of Hf0.5Zr0.5O2: 6% too high on 1 value (mark 10%). This met our marks.", "The tetragonal phase's energy over the monoclinic's at 0 K, against the heats of that change in hot HfO2 and ZrO2: 28% too high on 2 values (mark 30%); the change is 98% off. This missed our marks.", "Whether the dopants with which one lab found a high remanent polarisation (Y, La, Sr, Ba, Nd, Sm and Er) favour polar over monoclinic HfO2, at 6.25%, more than those with a low one (Al, Ga, In, Mg, Co and Ni): 42 of 42 pairs go the right way. This met our marks. The order within either group wasn't tested.", "Which way HfO2's phases move with more Y, Sr, Ba, Mg or Ce, against experiment: 5 of 6 go the right way. This met our marks. The wrong one is Mg's.", "Other dopants weren't checked, nor the effects of vacancies or strain.", "VASP's r²SCAN+rVV10 differs by 6% on 23 energies (of 36 meV per formula unit on average).", "In undoped crystals, on 33 energies (of 47 meV per formula unit on average), the differences from the RPA are 6% for r²SCAN+rVV10, 33% for r²SCAN, 13% for PBEsol, 35% for LDA and 50% for HSE06.", "A doped cell's stress-free phases are searched twice, the second time harder. So a lower form may remain.", "Another quasi-random arrangement of the dopants changed 84 energies between phases by 24% on average, and 28 meV per formula unit at most."], "doubts": ["Some of these results are doubtful; see the notes after them."], "energy_over_the_polar_phase_meV_per_formula_unit": {"monoclinic (P2₁/c)": {"r²SCAN+rVV10": -3.2, "r²SCAN": -18.4, "PBEsol": -15.6, "LDA": -3.5, "HSE06": -32.1, "methods_agree_on_the_sign": "yes"}, "antipolar orthorhombic (Pbca)": {"r²SCAN+rVV10": -35.9, "r²SCAN": -30.8, "PBEsol": -31.8, "LDA": -35.0, "HSE06": -31.6, "methods_agree_on_the_sign": "yes"}, "tetragonal (P4₂/nmc)": {"r²SCAN+rVV10": 16.3, "r²SCAN": 11.2, "PBEsol": 10.6, "LDA": -6.6, "HSE06": 16.9, "methods_agree_on_the_sign": "no"}, "best-oriented polar": {"r²SCAN+rVV10": -24.1, "r²SCAN": -23.0, "PBEsol": -23.1, "LDA": -24.4, "HSE06": -26.0, "methods_agree_on_the_sign": "yes"}}, "lowest_of_these": {"r²SCAN+rVV10": "antipolar", "r²SCAN": "antipolar", "PBEsol": "antipolar", "LDA": "antipolar", "HSE06": "monoclinic or antipolar (within 2 meV)"}, "changes": {"from": "Hf0.5Zr0.5O2 with Ce on 12.5% of the cation sites, as a (001) film at 0% biaxial strain", "the monoclinic (P2₁/c) phase's energy over that of the polar phase in the film's named orientation, in meV per formula unit": {"r²SCAN+rVV10": 1.5, "r²SCAN": 0.6, "PBEsol": 6.5, "LDA": 5.1, "HSE06": -2.7, "methods_agree_on_the_sign": "no"}, "the antipolar orthorhombic (Pbca) phase's energy over that of the polar phase in the film's named orientation, in meV per formula unit": {"r²SCAN+rVV10": -30.1, "r²SCAN": -29.2, "PBEsol": -28.7, "LDA": -30.1, "HSE06": -32.4, "methods_agree_on_the_sign": "yes"}, "the tetragonal (P4₂/nmc) phase's energy over that of the polar phase in the film's named orientation, in meV per formula unit": {"r²SCAN+rVV10": -19.8, "PBEsol": -21.5, "LDA": -27.6, "HSE06": -21.4, "methods_agree_on_the_sign": "yes among these, but there is no value in r²SCAN", "note": "The other case's record lists a doubt on this."}, "the best-oriented polar phase's energy over that of the polar phase in the film's named orientation, in meV per formula unit": {"r²SCAN+rVV10": -24.1, "r²SCAN": -23.0, "PBEsol": -23.1, "LDA": -24.4, "HSE06": -26.0, "methods_agree_on_the_sign": "yes"}, "the polar phase's gap, in eV": {"r²SCAN+rVV10": 0.1, "r²SCAN": 0.09, "PBEsol": 0.09, "LDA": 0.08, "HSE06": 0.12, "methods_agree_on_the_sign": "yes"}, "the polar phase's last filled and first empty levels, in eV": {"HSE06": [0.04, 0.16]}}, "phases": {"polar orthorhombic (Pca2₁)": {"search": "PET-MAD relaxed 17 starts, of which 17 kept this phase, and r²SCAN+rVV10 refined 1.", "r²SCAN+rVV10": {"a_b_c_A": [5.183, 4.991, 5.197], "angles_deg": [89.5, 90.0, 90.0], "volume_per_cation_site_A3": 33.61, "by_element": {"Ce": {"coordination": 6.8, "bond_A": 2.256, "bader_charge_e": 2.41}, "Hf": {"coordination": 6.8, "bond_A": 2.122, "bader_charge_e": 2.73}, "Zr": {"coordination": 6.8, "bond_A": 2.133, "bader_charge_e": 2.68}, "O": {"coordination": 3.4, "bond_A": 2.137, "bader_charge_e": -1.33}}, "mean_anion_shifts_from_fluorite_A": {"tetragonal_along_a": 0.327, "polar_along_c": 0.276, "antipolar_along_c": 0.278}, "mean_stress_in_the_plane_GPa": -9.3, "rms_shift_from_the_pure_phase_A": 0.11}, "r²SCAN": {"a_b_c_A": [5.199, 5.003, 5.209], "angles_deg": [89.5, 90.0, 90.0]}, "PBEsol": {"a_b_c_A": [5.171, 4.985, 5.191], "angles_deg": [89.5, 90.0, 90.0]}, "LDA": {"a_b_c_A": [5.125, 4.949, 5.154], "angles_deg": [89.4, 90.0, 90.0]}, "gap_eV": {"r²SCAN+rVV10": 2.4, "r²SCAN": 2.35, "PBEsol": 2.11, "LDA": 2.16, "HSE06": 4.0}}, "monoclinic (P2₁/c)": {"search": "PET-MAD relaxed 20 starts, of which 20 kept this phase, and r²SCAN+rVV10 refined 4.", "r²SCAN+rVV10": {"a_b_c_A": [5.183, 4.991, 5.448], "angles_deg": [90.0, 98.4, 90.0], "volume_per_cation_site_A3": 34.85, "by_element": {"Ce": {"coordination": 6.5, "bond_A": 2.245, "bader_charge_e": 2.41}, "Hf": {"coordination": 6.6, "bond_A": 2.115, "bader_charge_e": 2.72}, "Zr": {"coordination": 6.6, "bond_A": 2.129, "bader_charge_e": 2.68}, "O": {"coordination": 3.3, "bond_A": 2.135, "bader_charge_e": -1.33}}, "mean_stress_in_the_plane_GPa": -7.1}, "r²SCAN": {"a_b_c_A": [5.199, 5.003, 5.47], "angles_deg": [90.0, 98.6, 90.0]}, "PBEsol": {"a_b_c_A": [5.171, 4.985, 5.444], "angles_deg": [90.0, 98.8, 90.0]}, "LDA": {"a_b_c_A": [5.125, 4.949, 5.39], "angles_deg": [90.0, 98.7, 90.0]}, "gap_eV": {"r²SCAN+rVV10": 2.56, "r²SCAN": 2.55, "PBEsol": 2.28, "LDA": 2.31, "HSE06": 4.17}, "last_filled_and_first_empty_levels'_shifts_from_the_polar_phase_eV": {"HSE06": [-0.18, -0.01]}}, "antipolar orthorhombic (Pbca)": {"search": "PET-MAD relaxed 19 starts, of which 19 kept this phase, and r²SCAN+rVV10 refined 1.", "r²SCAN+rVV10": {"a_b_c_A": [5.183, 4.991, 5.289], "volume_per_cation_site_A3": 34.21, "by_element": {"Ce": {"coordination": 6.8, "bond_A": 2.266, "bader_charge_e": 2.41}, "Hf": {"coordination": 6.8, "bond_A": 2.139, "bader_charge_e": 2.73}, "Zr": {"coordination": 6.8, "bond_A": 2.152, "bader_charge_e": 2.69}, "O": {"coordination": 3.4, "bond_A": 2.154, "bader_charge_e": -1.33}}, "mean_stress_in_the_plane_GPa": -0.4}, "r²SCAN": {"a_b_c_A": [5.199, 5.003, 5.3]}, "PBEsol": {"a_b_c_A": [5.171, 4.985, 5.281]}, "LDA": {"a_b_c_A": [5.125, 4.949, 5.242]}, "gap_eV": {"r²SCAN+rVV10": 2.43, "r²SCAN": 2.38, "PBEsol": 2.15, "LDA": 2.2, "HSE06": 4.01}, "last_filled_and_first_empty_levels'_shifts_from_the_polar_phase_eV": {"HSE06": [-0.16, -0.15]}}, "tetragonal (P4₂/nmc)": {"search": "PET-MAD relaxed 19 starts, of which 19 kept this phase, and r²SCAN+rVV10 refined 4.", "r²SCAN+rVV10": {"a_b_c_A": [5.183, 4.991, 5.241], "angles_deg": [89.9, 90.1, 90.0], "volume_per_cation_site_A3": 33.89, "by_element": {"Ce": {"coordination": 7.6, "bond_A": 2.296, "bader_charge_e": 2.42}, "Hf": {"coordination": 6.5, "bond_A": 2.134, "bader_charge_e": 2.73}, "Zr": {"coordination": 6.7, "bond_A": 2.152, "bader_charge_e": 2.69}, "O": {"coordination": 3.3, "bond_A": 2.16, "bader_charge_e": -1.34}}, "mean_stress_in_the_plane_GPa": -3.0, "rms_shift_from_the_pure_phase_A": 0.09, "share_of_Hf_and_Zr_with_eight_bonds_of_those_that_vacancies_allow": 1}, "r²SCAN": {"a_b_c_A": [5.199, 5.003, 5.336], "angles_deg": [87.8, 89.0, 90.0]}, "PBEsol": {"a_b_c_A": [5.171, 4.985, 5.217]}, "LDA": {"a_b_c_A": [5.125, 4.949, 5.151]}, "gap_eV": {"r²SCAN+rVV10": 2.57, "r²SCAN": 2.44, "PBEsol": 2.29, "LDA": 2.35, "HSE06": 4.06}, "last_filled_and_first_empty_levels'_shifts_from_the_polar_phase_eV": {"HSE06": [-0.17, -0.12]}}, "best-oriented polar": {"search": "PET-MAD relaxed 18 starts, of which 18 kept this phase, and r²SCAN+rVV10 refined 2.", "r²SCAN+rVV10": {"a_b_c_A": [5.183, 4.991, 5.313], "volume_per_cation_site_A3": 34.36, "by_element": {"Ce": {"coordination": 6.7, "bond_A": 2.266, "bader_charge_e": 2.41}, "Hf": {"coordination": 6.7, "bond_A": 2.134, "bader_charge_e": 2.73}, "Zr": {"coordination": 6.7, "bond_A": 2.145, "bader_charge_e": 2.69}, "O": {"coordination": 3.4, "bond_A": 2.15, "bader_charge_e": -1.33}}, "mean_stress_in_the_plane_GPa": -1.5}, "r²SCAN": {"a_b_c_A": [5.199, 5.003, 5.329]}, "PBEsol": {"a_b_c_A": [5.171, 4.985, 5.302]}, "LDA": {"a_b_c_A": [5.125, 4.949, 5.258]}, "gap_eV": {"r²SCAN+rVV10": 2.33, "r²SCAN": 2.29, "PBEsol": 2.05, "LDA": 2.11, "HSE06": 3.92}, "last_filled_and_first_empty_levels'_shifts_from_the_polar_phase_eV": {"HSE06": [-0.05, -0.14]}}, "non-polar orthorhombic (Pbcn)": {"not_found": "It wasn't found without stress, so it wasn't tried as a film."}}, "r²SCAN+rVV10_structure_of_the_polar_phase": {"cell_A": [[10.366, 0.0, 0.0], [0.0, 9.982, 0.0], [-0.002, 0.096, 10.394]], "fractional_positions": {"Ce": "0.0110 0.0001 0.0061; 0.2419 0.4999 0.2577; 0.5090 0.5008 0.5083; 0.4914 0.7533 0.7591", "Hf": "0.0148 0.0108 0.4979; 0.9825 0.2423 0.7488; 0.0135 0.5121 0.5045; 0.9824 0.7371 0.2523; 0.2645 0.2378 0.4986; 0.2647 0.7480 0.5020; 0.4834 0.2369 0.2407; 0.4839 0.2373 0.7501; 0.5147 0.5039 0.0017; 0.4858 0.7445 0.2501; 0.7357 0.0150 0.7450; 0.7668 0.2437 0.9995; 0.7697 0.2412 0.4967; 0.7647 0.7364 0.9990", "Zr": "0.9826 0.2436 0.2508; 0.0156 0.5099 0.9975; 0.9830 0.7421 0.7458; 0.2366 0.0086 0.2529; 0.2297 0.0137 0.7453; 0.2659 0.2376 0.9924; 0.2331 0.5106 0.7494; 0.2647 0.7373 0.0041; 0.5195 0.0115 0.9994; 0.5168 0.0151 0.4938; 0.7354 0.0097 0.2497; 0.7325 0.5106 0.2489; 0.7391 0.5055 0.7535; 0.7653 0.7431 0.4983", "O": "0.1349 0.1470 0.1278; 0.1188 0.1509 0.3760; 0.1278 0.1518 0.6226; 0.1210 0.1514 0.8686; 0.0637 0.4083 0.1749; 0.1770 0.4118 0.4496; 0.0646 0.4145 0.6867; 0.1838 0.4111 0.9304; 0.1238 0.6533 0.1239; 0.1145 0.6510 0.3817; 0.1305 0.6498 0.6252; 0.1174 0.6455 0.8734; 0.0686 0.9109 0.2010; 0.1851 0.9197 0.4395; 0.0615 0.9154 0.6784; 0.1863 0.9054 0.9223; 0.3828 0.0992 0.1213; 0.3699 0.1080 0.3715; 0.3802 0.1105 0.6199; 0.3707 0.1006 0.8695; 0.3234 0.3337 0.1598; 0.4119 0.3466 0.3988; 0.3262 0.3476 0.6664; 0.4339 0.3371 0.9236; 0.3898 0.6100 0.1244; 0.3677 0.6223 0.3778; 0.3722 0.6126 0.6290; 0.3664 0.6009 0.8815; 0.3141 0.8378 0.1870; 0.4347 0.8467 0.4297; 0.3134 0.8500 0.6741; 0.4309 0.8408 0.9494; 0.6324 0.1468 0.1214; 0.6188 0.1517 0.3705; 0.6320 0.1577 0.6216; 0.6199 0.1466 0.8729; 0.5651 0.4105 0.1789; 0.6830 0.4065 0.4254; 0.5704 0.4103 0.7003; 0.6846 0.4101 0.9376; 0.6320 0.6483 0.1268; 0.6221 0.6538 0.3727; 0.6405 0.6423 0.6277; 0.6224 0.6373 0.8843; 0.5701 0.9129 0.1809; 0.6853 0.9157 0.4282; 0.5685 0.9285 0.6717; 0.6780 0.9026 0.9167; 0.8769 0.1135 0.1302; 0.8691 0.1057 0.3762; 0.8815 0.1058 0.6230; 0.8619 0.1113 0.8701; 0.8154 0.3434 0.1776; 0.9327 0.3438 0.4284; 0.8191 0.3418 0.6730; 0.9329 0.3401 0.9261; 0.8798 0.6059 0.1250; 0.8683 0.6052 0.3754; 0.8831 0.6070 0.6255; 0.8682 0.6023 0.8762; 0.8241 0.8480 0.1666; 0.9323 0.8424 0.4282; 0.8133 0.8431 0.6774; 0.9268 0.8316 0.9200"}}, "notes_on_the_results": {"doubts": ["The cell that is listed as the monoclinic phase is strongly distorted, and lies 41% of the way to the tetragonal phase.", "Of the Hf and Zr that could have eight bonds in the tetragonal cell, fewer keep them in r²SCAN (21%) than in r²SCAN+rVV10 (100%). So that cell has distorted there, and part of the difference between the functionals is one of structure."]}, "run_times": ["one phase's search with PET-MAD, and its r²SCAN+rVV10 relaxations in our DFT code, 5 runs (96 atoms): 194 to 354 s each on 4 vCPUs (AMD EPYC).", "one phase's search with PET-MAD, and its r²SCAN+rVV10 relaxations in our DFT code, 5 runs (96 atoms): 190 to 460 s each on 8 vCPUs (AMD EPYC, Intel Xeon).", "tighter r²SCAN+rVV10 relaxations of the phases in our DFT code, 6 runs (96 atoms): 57 to 155 s each on 8 vCPUs (AMD EPYC 9755, Intel Xeon).", "one phase's r²SCAN+rVV10 relaxations in our DFT code as a clamped film, with starts and steps from PET-MAD, 5 runs (96 atoms): 199 to 1,485 s each on 8 vCPUs (AMD EPYC, AMD EPYC 9755, Intel Xeon).", "r²SCAN+rVV10 single points in our DFT code, with a search for lower electronic states and Bader charges (96 atoms): 2,098 s on 8 vCPUs (AMD EPYC 9755).", "the phases, bands and saddle relaxed again in r²SCAN, in our DFT code, with steps from PET-MAD (96 atoms): 2,624 s on 8 vCPUs (AMD EPYC 9755).", "tighter r²SCAN relaxations of the phases in our DFT code (96 atoms): 312 s on 8 vCPUs (AMD EPYC 9755).", "r²SCAN single points in our DFT code, with a search for lower electronic states (96 atoms): 1,027 s on 8 vCPUs (AMD EPYC 9755).", "the phases, bands and saddle relaxed again in PBEsol, in our DFT code, with steps from PET-MAD (96 atoms): 3,991 s on 8 vCPUs (AMD EPYC 9755).", "tighter PBEsol relaxations of the phases in our DFT code (96 atoms): 245 s on 8 vCPUs (AMD EPYC 9755).", "PBEsol single points in our DFT code, with a search for lower electronic states (96 atoms): 585 s on 8 vCPUs (AMD EPYC 9755).", "the phases, bands and saddle relaxed again in LDA, in our DFT code, with steps from PET-MAD (96 atoms): 3,750 s on 8 vCPUs (AMD EPYC 9755).", "tighter LDA relaxations of the phases in our DFT code (96 atoms): 244 s on 8 vCPUs (AMD EPYC 9755).", "LDA single points in our DFT code, with a search for lower electronic states (96 atoms): 552 s on 8 vCPUs (AMD EPYC 9755).", "HSE06 single points in our DFT code, with a search for lower electronic states (96 atoms): 108 s on one H100."]}